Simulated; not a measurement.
{"formula": "C2H10Ce2F10N2", "space_group": "C2/c", "property": "vacancy", "of": {"defect": "H vacancy", "site": ["H", "8f", 0.0626, 0.0159, 0.6363], "charge": 0}, "method": {"name": "r²SCAN+rVV10 supercell, relaxed in a fixed cell", "program": "dft", "known_error": "In 25 pure metals the vacancy's energy was 0.3 eV from the measured one on average and up to 1.1 eV off, and five vacancies other than O's in compounds with a gap were 0.2 to 1.1 eV too low; no alloy or metallic compound was checked, and of magnetic compounds only two oxides, whose O vacancies were 0.3 and 0.9 eV too high."}, "notes": ["It is in a supercell of 104 atoms that repeats every 8.6 Å.", "Without a U, a semilocal functional misjudges the 4f shell of Ce. So a vacancy that changes the number of 4f electrons may be 1 eV or more off, and in an oxide one that adds to them is probably too cheap.", "In the compound the chemical potential of H is at most its element's, and wherever it is lower, the vacancy costs less by as much.", "This functional tends to spread electrons that may really be localised, with a distortion and a deep level, and no starting structure was made to localise a single one.", "Only the neutral defect was calculated, though in a crystal with a gap a charged one may cost less.", "An element's sites are numbered in the order in which the structure lists them.", "The remaining notes are on the crystal's structure and ground state.", "The gap in r²SCAN+rVV10 is typically 20 to 30% too narrow, by our tests."], "caution": "Some of these results are doubtful; see the notes after them.", "values": {"formation_energy_with_its_atom_put_in_its_element_eV": 0.56, "the_same_with_no_atom_moved_eV": 2.56, "element_as": "H₂ molecules", "change_of_net_moment_muB": null}, "structure": {"cell": {"a": 15.71, "b": 7.046, "c": 8.674, "beta": 90.84}, "sites": [["N", "8f", 0.0449, 0.2456, 0.4878], ["H", "8f", -0.001, 0.3086, 0.4173], ["H", "8f", 0.0437, 0.1109, 0.8726], ["H", "8f", 0.0626, 0.0159, 0.6363], ["H", "8f", 0.0632, 0.3439, 0.5695], ["H", "8f", 0.0978, 0.2152, 0.4234], ["Ce", "8f", 0.2202, 0.4076, 0.1707], ["C", "8f", 0.012, 0.0715, 0.5615], ["F", "8f", 0.0805, 0.4279, 0.1709], ["F", "8f", 0.1692, 0.1138, 0.2924], ["F", "8f", 0.1752, 0.1798, 0.9997], ["F", "8f", 0.1795, 0.2729, 0.7068], ["F", "8f", 0.1975, 0.4515, 0.4299]], "relaxed_in": "r²SCAN+rVV10", "starting_structure": "a measured one from the Crystallography Open Database"}, "ground_state": {"method": "r²SCAN+rVV10", "program": "dft", "energy_above_hull_meV_per_atom": 97, "magnetic_order": "none"}, "notes_on_the_results": {"notes": ["Those differ slightly, which adds to the error of any difference between the runs, and can by itself fail a check.", "Of the sites that DFT relaxed, the cheapest is H3.", "Relaxing moves the nearest atom, C, by 0.38 Å outwards. The distances that shorten by 0.4 Å or more, to under 3.6 Å, are 1 F–H from 1.68 to 1.05 Å, 1 F–H from 2.64 to 1.25 Å, 1 Ce–H from 4.17 to 3.59 Å, 1 F–F from 2.89 to 2.30 Å, 1 H–N from 3.60 to 2.88 Å, 1 H–N from 3.47 to 3.00 Å and 11 more, which may include new bonds. One further H atom moves by 1.6 Å.", "It has no moment in this cell, where both spins share an odd number of electrons equally, though a lone vacancy would have at least one unpaired. A state with 1.0 μB lies 0.12 eV lower in this cell. It was set aside, since it lies higher once each has its estimated correction for band filling. That estimate is rough for such a vacancy, so its moment is unsure. The crystal's gap in r²SCAN+rVV10 is 2.64 eV, and the vacancy leaves 1.0 electrons in the conduction band or near it. Electrons or holes crowd the band of so small a cell, and an estimate of that, 0.26 eV, has been taken off the energy. Even so, the vacancy's energy can lie 0.5 eV from a lone one's.", "A learned potential (PET-OMat) gave DFT its first guesses, and found no other low minimum by pushing the atoms around this vacancy. From the undistorted crystal, DFT reached the same energy. Also relaxed: H2, 0.07 eV higher (its largest move is H's 1.08 Å, its shortest new contact is F–H at 1.04 Å and its highest filled level lies about 2.9 eV above the valence band); H4, 2.05 eV higher (its largest move is H's 0.75 Å and its shortest new contact is F–H at 1.78 Å); H5, 2.05 eV higher (its largest move is H's 1.09 Å and its shortest new contact is F–H at 1.78 Å); H1, 2.13 eV higher."]}, "run_times": {"this_property": ["The learned potential PET-OMat, relaxations of a supercell with a vacancy (103 atoms, 5 defect positions): 3.3 min on 16 vCPUs (Intel Xeon).", "r²SCAN+rVV10 relaxation in a fixed cell, 19 runs (8 k-points): from 29 s (104 atoms, 6 steps) to 95 s (103 atoms, 19 steps) on 16 vCPUs (AMD EPYC), summing to 21 min.", "r²SCAN+rVV10 single point, 27 runs: from 8 s (52 atoms, 16 k-points) to 87 s (103 atoms, 8 k-points, spin-polarised) on 16 vCPUs, summing to 19 min.", "r²SCAN+rVV10 single point, 2 runs (103 atoms, 8 k-points, spin-polarised): 10 to 31 min each on 4 vCPUs (Intel Xeon).", "Together these used 14 vCPU-hours.", "Its runs, timed or not, include those on the perfect crystal, but not any shared ones behind its element's energy."]}}